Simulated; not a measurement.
{"formula": "Li3Ni2(CO3)4", "space_group": "P1", "property": "effective masses", "method": {"name": "r²SCAN+U without spin–orbit coupling or phonons, as the bare bands' conductivity masses, averaged over each edge's carriers at 300 K", "program": "The DFT code and BoltzTraP2 26.3.1"}, "notes": ["A carrier's mass is the harmonic mean over directions.", "The distance to the next band is the least at one k-point, among the states within 0.1 eV of the edge.", "The moments are held in their order, which a real crystal may have lost at 300 K. Another order, even of nearly the same energy, can halve or double a heavy mass.", "Values are capped at 50 mₑ. A heavier mass is only rough, and the interpolation's noise can make it far too light.", "These masses can depend strongly on the U, and with the same U two codes differed by a quarter in one of our tests. Real carriers in such a crystal may hop as small polarons, which are left out.", "The remaining notes are on the crystal's structure and ground state.", "In our tests on oxides of divalent Mn or Ni, the gap in r²SCAN with a U was mostly too narrow, by up to 1.8 eV.", "r²SCAN+U can choose the wrong magnetic order, or give one to a crystal that really has none."], "caution": "Some of these results are doubtful; see the notes after them.", "values": {"electron_mass_mₑ": "over 50", "electron_masses_by_direction_mₑ": {"at 19° from a": "over 50", "at 3° from [1−1−1]": "over 50", "at 20° from [01−1]": "over 50"}, "electron_density_of_states_mass_mₑ": 21, "effective_density_of_conduction_states_at_300_K_per_cm3": 2.4e+21, "distance_to_the_next_conduction_band_of_its_spin_eV": 1.96, "hole_mass_mₑ": 47, "hole_masses_by_direction_mₑ": {"at 10° from [01−1]": 23, "at 19° from the normal to the bc plane": 50, "at 20° from [011]": "over 50"}, "hole_density_of_states_mass_mₑ": 15, "effective_density_of_valence_states_at_300_K_per_cm3": 1.5e+21, "distance_to_the_next_valence_band_of_its_spin_eV": 0.69}, "structure": {"cell": {"a": 5.003, "b": 6.218, "c": 7.666, "alpha": 90.16, "beta": 89.56, "gamma": 69.3}, "sites": [["Li", "1a", 0, 0, 0], ["Li", "1a", 0.0094, 0.5019, 0.5953], ["Li", "1a", 0.7092, 0.2151, 0.4813], ["Ni", "1a", 0.3586, 0.3631, 0.0387], ["Ni", "1a", 0.3601, 0.855, 0.5453], ["C", "1a", 0.2101, 0.2222, 0.3033], ["C", "1a", 0.231, 0.7286, 0.2864], ["C", "1a", 0.5077, -0.0113, 0.7984], ["C", "1a", 0.5176, 0.4815, 0.7727], ["O", "1a", 0.0788, 0.2249, 0.1611], ["O", "1a", 0.089, 0.7406, 0.4315], ["O", "1a", 0.109, 0.188, 0.4533], ["O", "1a", 0.147, 0.6924, 0.1397], ["O", "1a", 0.269, 0.4619, 0.7826], ["O", "1a", 0.2707, 0.9482, 0.7874], ["O", "1a", 0.4444, 0.2634, 0.2957], ["O", "1a", 0.4624, 0.7716, 0.3107], ["O", "1a", 0.6025, 0.0373, 0.9372], ["O", "1a", 0.6121, 0.5232, 0.6219], ["O", "1a", 0.6386, 0.9687, 0.6483], ["O", "1a", 0.6639, 0.4545, 0.9094]], "relaxed_in": "r²SCAN+U (U = 2.4 eV on Ni)", "starting_structure": "a calculated one from the Alexandria database"}, "ground_state": {"method": "r²SCAN+U", "program": "dft", "energy_above_hull_meV_per_atom": 88, "magnetic_order": "antiferromagnetic"}, "notes_on_the_results": {"notes": ["Electrons: 73 mₑ at 19° from a, 130 at 3° from [1−1−1] and 5700 at 20° from [01−1], with a harmonic mean of 140. Their density-of-states mass, with all bands and valleys, is 20.7 mₑ. At the edge's own wavevector, the next band of its spin lies 1.99 eV higher. Among the states within 0.1 eV of the edge, that vertical distance falls to about 1.96 eV.", "Holes: 23.0 mₑ at 10° from [01−1], 49.9 at 19° from the normal to the bc plane and 14000 at 20° from [011], with a harmonic mean of 47.1. Their density-of-states mass, with all bands and valleys, is 15.1 mₑ. At the edge's own wavevector, the next band of its spin lies 0.89 eV lower. Among the states within 0.1 eV of the edge, that vertical distance falls to about 0.69 eV.", "The gap of these bands, 0.36 eV, is well under HSE06's, 1.63, but HSE06 can overstate the gaps of such compounds, so either may be the nearer.", "The real crystal may be a metal, without these band edges.", "The magnetic cell is twice as large as the crystal's primitive cell. That folds the bands, so the next band can be the same one, brought from another wavevector."], "on_the_method": {"known_error": "We have no test on magnets or on bands as narrow as its electrons' and holes', whose masses depend strongly on the functional and the U, and whose real carriers often hop as small polarons."}}, "run_times": {"this_property": ["r²SCAN+U single point with band energies, 4 runs (42 atoms, 96 k-points, spin-polarised): from 1.7 min (bands at 36 k-points) to 9.9 min (bands at 320 k-points) on 16 vCPUs (Intel Xeon), summing to 23 min.", "BoltzTraP2, band interpolation and Boltzmann transport (42 atoms, 4 bands, 68 irreducible k-points): 2 s on 4 vCPUs (Intel Xeon).", "Together these used 6.1 vCPU-hours."]}}